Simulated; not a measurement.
{"formula": "V6GaAs", "space_group": "Pm-3", "property": "orbital make-up of the electronic states", "method": {"name": "r²SCAN, with Löwdin's projections of the states", "program": "our DFT code", "known_error": "In our tests on 61 crystals, our DFT code and VASP agreed within 0.05 eV on a centre and 1 point on a share nine times in ten, but another choice of orbitals often changes a share by 10 to 60% of itself, and typically moves a centre by 0.1 eV, or by 0.3 for an early metal's d and 0.7 for a metal's p."}, "notes": ["Our DFT code projects the states on free atoms' orbitals, made orthogonal by Löwdin's method, and our own script averages over energy, so counts and shares are approximate.", "A shell's centre is the mean energy of the middle 80% of its filled states, over all its element's atoms, and its marks are the means around their 10% and 90% points. Its count includes its share of the bonds, so a formally empty shell has one too.", "Energies are from the Fermi level, and states are counted down to −17 eV. A shell may have gaps between its marks, so its centre is a mean and needn't be a level. Weight in a distant band can pull a mark far out, and the centre too.", "Densities of states are of both spins, and are converged to about 5%, except beside narrow peaks and in dips. Those at the Fermi level are averaged over about 0.1 eV, so beside a steep edge they take in its tail.", "The rest of the states lies in shells that aren't named, such as most elements' outer s, or in no orbital, as between the atoms. Most metals' empty p shells aren't projected on, so their neighbours' counts and shares take in part of that weight."], "caution": "The crystal's structure or ground state is in some doubt; see the notes after the results.", "values": {"filled_shells": {"V 3d": {"electrons_per_atom": 4.0, "centre_eV": -1.47, "lower_mark_eV": -3.9, "upper_mark_eV": -0.2}, "Ga 4s": {"electrons_per_atom": 1.2, "centre_eV": -7.36, "lower_mark_eV": -8.1, "upper_mark_eV": -4.7}, "Ga 4p": {"electrons_per_atom": 2.8, "centre_eV": -2.75, "lower_mark_eV": -5.0, "upper_mark_eV": -0.9}, "As 4s": {"electrons_per_atom": 1.5, "centre_eV": -12.51, "lower_mark_eV": -12.8, "upper_mark_eV": -9.6}, "As 4p": {"electrons_per_atom": 3.8, "centre_eV": -4.8, "lower_mark_eV": -5.7, "upper_mark_eV": -2.2}}, "states_at_the_fermi_level_per_eV_per_atom": 1.28, "mean_states_per_eV_per_atom_in_ranges_from_the_fermi_level": {"−1.5 to 0 eV": 1.19, "−0.3 to 0 eV": 1.5, "0 to 0.3 eV": 0.81, "0 to 1.5 eV": 0.63}, "shares_at_the_fermi_level_percent": {"V 3d": 88, "Ga 4p": 3, "As 4p": 1, "the rest": 7}, "states_at_the_fermi_level_per_eV_per_atom_of_its_element": {"V 3d": 1.5, "Ga 4s": 0.019, "Ga 4p": 0.32, "As 4s": 0.014, "As 4p": 0.1}}, "structure": {"cell": {"a": 4.732}, "sites": [["V", "6f", 0.2533, 0, 0.5], ["Ga", "1a", 0, 0, 0], ["As", "1b", 0.5, 0.5, 0.5]], "relaxed_in": "r²SCAN", "starting_structure": "a calculated one, made by putting other elements into a structure from the Materials Project or the Crystallography Open Database and relaxing it with the learned potential PET-OMat"}, "ground_state": {"method": "r²SCAN", "program": "our DFT code", "energy_above_hull_meV_per_atom": 26, "magnetic_order": "ferromagnetic", "kind_of_order_is_decided_in_this_method": false}, "notes_on_the_results": {"notes": ["Within 1.5 eV of the Fermi level the density of states, per eV and atom and averaged over about 0.1 eV, is highest (1.60) at −0.20 eV. It stays above half of that from −2.33 to +0.13 eV, which reaches beyond those 1.5 eV. Within 1.5 eV of the Fermi level it is lowest (0.37) at +0.35 eV.", "The remaining notes are on the crystal's structure and ground state.", "The magnetic order is undecided, since the lowest states are too close to rank with confidence. DFT often gives a metal weak moments that the real one lacks, so this one's may not be real."]}, "run_times": {"this_property": ["Our DFT code, r²SCAN single point with density of states (8 atoms, 8×8×8 k-mesh, 14×14×14 k-mesh for the density of states, spin-polarised): 21 s on 16 vCPUs (AMD EPYC)."]}}